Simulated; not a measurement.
{"formula": "RhPS", "space_group": "Pca2_1", "property": "a calculation that gave no result", "of": {"calculation": "a switching path"}, "method": {"name": "a switching path, for the crystal as relaxed in r²SCAN", "program": "The DFT code for the ground state"}, "notes": ["The remaining notes are on the crystal's structure and ground state.", "The gap in r²SCAN is typically 20 to 30% too narrow, by our tests."], "structure": {"cell": {"a": 5.661, "b": 5.698, "c": 5.641}, "sites": [["Rh", "4a", 0.0091, 0.2408, 0], ["P", "4a", 0.1094, 0.1342, 0.387], ["S", "4a", 0.1096, 0.6431, 0.1043]], "relaxed_in": "r²SCAN", "starting_structure": "a calculated one from the Open Quantum Materials Database"}, "ground_state": {"method": "r²SCAN", "program": "dft", "energy_above_hull_meV_per_atom": 0, "magnetic_order": "none"}, "notes_on_the_results": {"notes": ["The polarisation would be the change from a reference, a non-polar structure halfway to the reversed crystal, and each near one that DFT was given couldn't be relaxed, or changed too far as it relaxed. The search went on to far references, which take a large shear, or a shift of over 1.2 Å for some atom or 0.56 Å as a root mean square. A far one, in space group Pbcm, lies 712 meV per atom above the crystal. It gives no polarisation, since it has no gap, or one under 0.15 eV, in r²SCAN (whose gaps are usually too narrow). A far one, in space group Pbcm, lies 778 meV per atom above the crystal. It gives no polarisation, since it has no gap, or one under 0.15 eV, in r²SCAN (whose gaps are usually too narrow). Of five far references that were found, DFT was given only the two that a learned potential, PET-OMat, chose after relaxing each itself. No value here is the potential's."]}, "run_times": {"this_calculation": ["r²SCAN relaxation, 3 runs (12 atoms, 54 k-points): from 29 s (11 steps) to 34 s (13 steps) on 4 vCPUs (Intel Xeon), summing to 94 s.", "r²SCAN relaxation, 5 runs (12 atoms): from 13 s (200 k-points, 6 steps) to 25 s (490 k-points, 6 steps) on 16 vCPUs, summing to 92 s.", "r²SCAN single point (12 atoms, 400 k-points): 38 s on 4 vCPUs (Intel Xeon).", "r²SCAN single point (12 atoms, 490 k-points): 7 s on 16 vCPUs (Intel Xeon).", "The learned potential PET-OMat, screening of polarisation-switching paths (12 atoms, 5 paths): 26 s on 4 vCPUs (Intel Xeon).", "Together these used 37 vCPU-minutes."]}}